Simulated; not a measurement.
{"formula": "Ru2HfIn", "space_group": "Fm-3m", "property": "Bader charges", "method": {"name": "r²SCAN, with Bader's analysis of the density", "program": "our DFT code", "known_error": "In our tests on over 100 crystals, our DFT code's and VASP's mean charges of an element differed by 0.01 e in the median, and by about 0.3 e at most, in perchlorates, where our DFT code's match a calculation with all the electrons."}, "notes": ["A Bader charge is not an oxidation state: in a salt it's usually smaller, and in an alloy it also counts how the atoms share the space.", "Our own script averages the atoms' charges, and gives any maximum of the density on a bond between two like atoms of a non-metal or metalloid to those atoms.", "Electrons between the atoms, as in an electride, count as an atom's unless the density has a maximum there.", "The values leave out spin–orbit coupling."], "values": {"mean_charges_e": {"Ru": -1.01, "Hf": 1.62, "In": 0.4}, "mean_basin_volumes_Å3": {"Ru": 19.1, "Hf": 12.7, "In": 15.3}}, "structure": {"cell": {"a": 6.423}, "sites": [["Ru", "8c", 0.25, 0.25, 0.25], ["Hf", "4a", 0, 0, 0], ["In", "4b", 0.5, 0.5, 0.5]], "relaxed_in": "r²SCAN", "starting_structure": "a calculated one from the Alexandria database"}, "ground_state": {"method": "r²SCAN", "program": "our DFT code", "energy_above_hull_meV_per_atom": 42, "magnetic_order": "none"}, "run_times": {"this_property": ["Our DFT code, r²SCAN single point with Bader charges (4 atoms, 15×15×15 k-mesh): 13 s on 4 vCPUs (AMD EPYC)."]}}